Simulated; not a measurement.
{"formula": "Na4SnSi2Se6", "space_group": "C2", "property": "refractive index and optical absorption", "method": {"name": "r²SCAN by independent particles, moved to HSE06's gap, without excitons, local fields, phonons or spin–orbit coupling", "program": "dft", "known_error": "In our tests on 54 crystals with direct gaps over 1.2 eV, it missed the refractive index measured below the gap by 3% on average, while Abbe numbers were about a quarter too high, and absorption near the edge was often only half the measured."}, "notes": ["The onsets share the error of HSE06's gap. In our tests on 150 semiconductors to which it gave 1 to 4 eV, HSE06 missed the measured gap by 0.3 eV on average, and was up to about 1 eV too narrow in ionic ones.", "Coordinates of k are in the reciprocal axes of the conventional cell.", "The remaining notes are on the crystal's structure and ground state.", "The gap in r²SCAN is typically 20 to 30% too narrow, by our tests.", "With spin–orbit coupling a gap in r²SCAN is usually too narrow, so it needn't be nearer the real one than the gap without."], "values": {"refractive_index_at_long_wavelengths": 2.48, "electronic_permittivity": 6.15, "refractive_index_at_589_nm": 2.73, "refractive_index_at_589_nm_by_polarisation": {"perpendicular to the ab plane": 2.61, "along b": 2.78, "along a": 2.79}, "birefringence_at_long_wavelengths": 0.152, "birefringence_at_589_nm": 0.182, "abbe_number": null, "onset_of_direct_absorption_at_1_per_μm_eV": 2.56, "onset_above_band_gap_eV": 0.23, "onset_of_direct_absorption_at_10_per_μm_eV": 2.89, "direct_absorption_at_589_nm_per_μm": 0, "efficiency_of_an_ideal_solar_cell_0.5_μm_thick_by_direct_absorption_percent": 10.5}, "structure": {"cell": {"a": 7.045, "b": 12.192, "c": 7.917, "beta": 107.39}, "sites": [["Na", "2a", 0, 0, 0], ["Na", "2a", 0, 0.3246, 0], ["Na", "2a", 0, 0.6518, 0], ["Na", "2b", 0, 0.4917, 0.5], ["Sn", "2b", 0, 0.1609, 0.5], ["Si", "4c", 0.0502, 0.8256, 0.6541], ["Se", "4c", 0.228, 0.8243, 0.255], ["Se", "4c", 0.237, 0.671, 0.7446], ["Se", "4c", 0.2351, 0.9803, 0.7472]], "relaxed_in": "r²SCAN", "starting_structure": "a guess, made by putting other elements into another crystal's structure, and relaxing or resizing it with learned potentials"}, "ground_state": {"method": "r²SCAN", "program": "dft", "energy_above_hull_meV_per_atom": 0, "magnetic_order": "none"}, "notes_on_the_results": {"notes": ["Every transition is moved up by 0.30 eV, which makes the least direct gap 2.44 eV, as in HSE06. The band gap in HSE06 is 2.33 eV, and without phonons nothing is absorbed between the two.", "The transition across r²SCAN's least direct gap, at the zone-boundary point k = (0, 0, 0.5), is allowed: its Kane energy 2|p|²/m is 1.24 eV, as a mean over polarisations.", "Some polarisation reaches 1 per μm at 2.46 eV, and at 2.78 eV all of them do, a spread of 0.33 eV. The first polarisation lies nearly perpendicular to the ab plane and the last along b, 90° apart.", "Up to 9 eV, the mean ε₂, smoothed by 0.1 eV, has peaks of 8.0 at 4.4 eV, 9.0 at 5.4 eV and 7.6 at 7.7 eV.", "The mean index rises by 0.2911 from 656 to 486 nm, for an Abbe number of 5.9, which doesn't count, since the crystal absorbs at or near those wavelengths.", "Sunlight (AM1.5G) offers 8.5 mA/cm² above the band gap of 2.33 eV, of which a film 500 nm thick on a mirror, with no reflection at its front, absorbs 5.6 by direct transitions. With only the radiative loss of a perfect absorber with that gap, a film's efficiency would be 10.5%.", "Spin–orbit coupling, which is left out, narrows the band gap by 0.12 eV, but hardly changes the least direct one."]}, "run_times": {"this_property": ["HSE06 single point with band energies (13 atoms, 30 k-points, bands at 6 k-points): 43 s on 16 vCPUs (Intel Xeon).", "r²SCAN single point with independent-particle optics (13 atoms, 63 k-points, 137 bands, k·p interpolation between the k-points): 2.2 min on 4 vCPUs (Intel Xeon).", "r²SCAN single point with independent-particle optics (13 atoms, 63 k-points, 1 k-point for the optics, 23 empty bands): 58 s on 4 vCPUs (Intel Xeon).", "Together these used 24 vCPU-minutes."]}}